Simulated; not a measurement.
{"formula": "Mg5CuAg6", "space_group": "Immm", "property": "Bader charges", "method": {"name": "r²SCAN, with Bader's analysis of the density", "program": "our DFT code", "known_error": "In our tests on over 100 crystals, our DFT code's and VASP's mean charges of an element differed by 0.01 e in the median, and by about 0.3 e at most, in perchlorates, where our DFT code's match a calculation with all the electrons."}, "notes": ["Sites are numbered by element in the order of the structure's list, and are given only where an element's atoms differ by 0.05 e or more.", "A Bader charge is not an oxidation state: in a salt it's usually smaller, and in an alloy it also counts how the atoms share the space.", "Our own script averages the atoms' charges, and gives any maximum of the density on a bond between two like atoms of a non-metal or metalloid to those atoms.", "Electrons between the atoms, as in an electride, count as an atom's unless the density has a maximum there."], "values": {"mean_charges_e": {"Mg": 1.55, "Cu": -0.03, "Ag": -1.29}, "charges_of_unlike_sites_e": {"Ag1": -1.06, "Ag2": -1.41}, "mean_basin_volumes_Å3": {"Mg": 6.2, "Cu": 14.3, "Ag": 27.1}}, "structure": {"cell": {"a": 4.615, "b": 6.506, "c": 13.863}, "sites": [["Mg", "2a", 0, 0, 0], ["Mg", "4i", 0, 0, 0.3273], ["Mg", "4j", 0.5, 0, 0.166], ["Cu", "2d", 0.5, 0, 0.5], ["Ag", "4h", 0, 0.2323, 0.5], ["Ag", "8l", 0, 0.2602, 0.1587]], "relaxed_in": "r²SCAN", "starting_structure": "a calculated one from the Alexandria database"}, "ground_state": {"method": "r²SCAN", "program": "our DFT code", "energy_above_hull_meV_per_atom": 32, "magnetic_order": "none"}, "run_times": {"this_property": ["Our DFT code, r²SCAN single point with Bader charges (12 atoms, 480 k-points): 14 s on 16 vCPUs (AMD EPYC)."]}}